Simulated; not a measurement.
{"formula": "Ba2Pd3ZnGa4", "space_group": "P-4m2", "property": "Bader charges", "method": {"name": "r²SCAN, with Bader's analysis of the density", "program": "our DFT code", "known_error": "In our tests on over 100 crystals, our DFT code's and VASP's mean charges of an element differed by 0.01 e in the median, and by about 0.3 e at most, in perchlorates, where our DFT code's match a calculation with all the electrons."}, "notes": ["Sites are numbered by element in the order of the structure's list, and are given only where an element's atoms differ by 0.05 e or more.", "A Bader charge is not an oxidation state: in a salt it's usually smaller, and in an alloy it also counts how the atoms share the space.", "Our own script averages the atoms' charges, and gives any maximum of the density on a bond between two like atoms of a non-metal or metalloid to those atoms.", "Electrons between the atoms, as in an electride, count as an atom's unless the density has a maximum there."], "values": {"mean_charges_e": {"Ba": 1.25, "Pd": -0.88, "Zn": -0.15, "Ga": 0.07}, "charges_of_unlike_sites_e": {"Pd1": -0.77, "Pd2": -0.93, "Ga1": 0.22, "Ga2": 0.22, "Ga3": -0.08}, "mean_basin_volumes_Å3": {"Ba": 25.2, "Pd": 23.8, "Zn": 18.2, "Ga": 18.6}}, "structure": {"cell": {"a": 4.515, "c": 10.532}, "sites": [["Ba", "2g", 0, 0.5, 0.2481], ["Pd", "1a", 0, 0, 0], ["Pd", "2g", 0, 0.5, 0.6223], ["Zn", "1b", 0.5, 0.5, 0], ["Ga", "1c", 0.5, 0.5, 0.5], ["Ga", "1d", 0, 0, 0.5], ["Ga", "2g", 0, 0.5, 0.8792]], "relaxed_in": "r²SCAN", "starting_structure": "a calculated one from the Alexandria database"}, "ground_state": {"method": "r²SCAN", "program": "our DFT code", "energy_above_hull_meV_per_atom": 56, "magnetic_order": "none"}, "run_times": {"this_property": ["Our DFT code, r²SCAN single point with Bader charges (10 atoms, 384 k-points): 45 s on 4 vCPUs (AMD EPYC)."]}}